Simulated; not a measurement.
{"formula": "K2CoPt2O6", "space_group": "C2/m", "property": "orbital make-up of the electronic states", "method": {"name": "r²SCAN+U (U = 2.3 eV on Co), with Löwdin's projections of the states", "program": "our DFT code", "known_error": "In our tests on eleven compounds of Cr to Ni, VASP's U, which acts on other orbitals than our DFT code's, gave the d states 1 to 9 points more of the valence edge, in one made the lowest empty state another band's, and moved the d states' centre up by up to 0.4 eV and the anion's p down by up to 0.6 in the five where those were compared, while another choice of orbitals often changes a share by 10 to 60% of itself."}, "notes": ["Our DFT code projects the states on free atoms' orbitals, made orthogonal by Löwdin's method, and our own script averages over energy, so counts and shares are approximate.", "A shell's centre is the mean energy of the middle 80% of its filled states, over all its element's atoms, and its marks are the means around their 10% and 90% points. Its count includes its share of the bonds, so a formally empty shell has one too.", "What a shell has below the lowest energy that is counted, as in the 2s bands of N, O and F, is left out, so its count can be short.", "Energies are from the valence-band top, and states are counted down to −12 eV, or −17 for K 3p. A shell may have gaps between its marks, so its centre is a mean and needn't be a level. Weight in a distant band can pull a mark far out, and the centre too.", "The U lowers the filled states of the shell that it acts on and raises the empty ones, so these figures depend on its size.", "The shares of the highest filled and the lowest empty state are means over any states that are degenerate with them. Those within 0.3 eV can differ, since a flatter band nearby can outweigh that state.", "The rest of the states lies in shells that aren't named, such as most elements' outer s, or in no orbital, as between the atoms. Most metals' empty p shells aren't projected on, so their neighbours' counts and shares take in part of that weight.", "These states are calculated without spin–orbit coupling, which would split Pt 5d.", "The remaining notes are on the crystal's structure and ground state.", "In our tests on oxides, the gap in r²SCAN with a U missed measured ones by 0.5 eV on average, and was about as often too wide as too narrow.", "r²SCAN+U can choose the wrong magnetic order, or give one to a crystal that really has none."], "caution": "The crystal's structure or ground state is in some doubt; see the notes after the results.", "values": {"filled_shells": {"K 3p": {"electrons_per_atom": 5.9, "centre_eV": -13.13, "lower_mark_eV": -13.6, "upper_mark_eV": -12.8}, "Co 3d": {"electrons_per_atom": 7.2, "centre_eV": -2.37, "lower_mark_eV": -5.2, "upper_mark_eV": -0.2}, "Pt 5d": {"electrons_per_atom": 7.7, "centre_eV": -3.54, "lower_mark_eV": -6.5, "upper_mark_eV": -0.5}, "O 2p": {"electrons_per_atom": 5.0, "centre_eV": -3.51, "lower_mark_eV": -6.3, "upper_mark_eV": -0.7}}, "shares_within_0.3_eV_of_the_valence_band_top_percent": {"O 2p": 48, "Co 3d": 32, "Pt 5d": 17, "the rest": 3}, "shares_within_0.3_eV_of_the_conduction_band_bottom_percent": {"Pt 5d": 50, "O 2p": 35, "Co 3d": 1, "the rest": 14}, "shares_of_the_highest_filled_state_percent": {"O 2p": 64, "Co 3d": 20, "Pt 5d": 14, "the rest": 2}, "shares_of_the_lowest_empty_state_percent": {"Pt 5d": 51, "O 2p": 32, "Co 3d": 1, "the rest": 16}, "other_spins_edge_below_the_valence_band_top_eV": 0.07, "other_spins_edge_above_the_conduction_band_bottom_eV": 0.0, "top_and_bottom_have_opposite_spins": true}, "structure": {"cell": {"a": 5.405, "b": 9.417, "c": 6.237, "beta": 106.33}, "sites": [["K", "4g", 0, 0.1645, 0], ["Co", "2c", 0, 0, 0.5], ["Pt", "4h", 0, 0.334, 0.5], ["O", "4i", 0.2889, 0, 0.3323], ["O", "8j", 0.2247, 0.1719, 0.6665]], "relaxed_in": "r²SCAN+U (U = 2.3 eV on Co)", "starting_structure": "a calculated one from the Alexandria database"}, "ground_state": {"method": "r²SCAN+U", "program": "our DFT code", "energy_above_hull_meV_per_atom": 0, "magnetic_order": "ferromagnetic", "kind_of_order_is_decided_in_this_method": false}, "notes_on_the_results": {"notes": ["The highest energy at which K 3p holds most of the states is −12.71 eV, and the next band begins 5.60 eV above that.", "The remaining notes are on the crystal's structure and ground state.", "The magnetic order is undecided, since the lowest states are too close to rank with confidence.", "The electrons with a U may settle in several states, and this is the lowest that a search found in this cell."]}, "run_times": {"this_property": ["Our DFT code, r²SCAN+U single point with density of states (11 atoms, 180 k-points, 1,440-point k-mesh for the density of states, spin-polarised): 32 s on 16 vCPUs (AMD EPYC)."]}}